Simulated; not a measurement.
{"film": "amorphous In–Ga–Zn oxide (In:Ga:Zn = 2:1:2)", "defect": "one Cl in place of an O", "series": "Cl atoms in place of O in amorphous In–Ga–Zn oxide (In:Ga:Zn = 2:1:2), from site to site", "method": "Plane-wave PAW DFT in our DFT code, at the one k-point (¼, ¼, ¼) and at the film's own fixed lattice. r²SCAN found the structures, with the middle of a smooth cutoff at 330 eV in the searches and then at 540 eV. HSE06, DD-PBE0 and HISS are single points at those structures, at 510 eV. DD-PBE0 has 1/ε∞ = 0.265 of exact exchange, by the film's calculated ε∞, and HISS is a double range-separated hybrid. An even number of electrons was relaxed without spin, and then tested for a lower magnetic state in r²SCAN, but not in the hybrids. \"HSE06, relaxed\" is no single point, but has each structure converged again in HSE06. At each charge DFT relaxed starting structures about the site. Where a first round of those gave a form of the wanted sort, with an even number of electrons, a learned potential proposed more. The lowest form of that sort was taken, which needn't be the lowest in the cell. Where hops were searched, it then settled, step by step, into any lower minimum that it reaches with its charge kept, either over less than 0.2 eV or, if that minimum is no hop away, by a way no higher than its lowest hop. The film wasn't annealed about it. At +1 it's the ion Cl⁻ at the chosen O's site, or within 2.5 Å of it. At −1, r²SCAN searched for a form that traps two further electrons on metals, of which one lies within 4.2 Å of that site or of the ion. Where there is none, or the level (+1/−1) lies over the conduction edge, it's a shallow donor as far as this search shows, and any such trap is at most metastable. Its starts had the ion at or beside its site, so that form and level are for an ion that has had no time to diffuse away. Parting into a neutral vacancy and a distant ion is often lower, and is estimated apart, where both were calculated. That adds the vacancy's formation energy to that of the added ion that is its cell's lowest in r²SCAN, with no interaction or barrier. Charge 0 wasn't searched, since all three traps of one electron that we tested gave it to the band in a larger cell. A formation energy has the Fermi level at the same method's conduction edge, counts Cl from ½Cl₂ and O from ½O₂ at rest, and has Kumagai and Oba's correction for a charge's images. A level (q/q′) is the Fermi level at which those charges' lowest forms tie. Unless they say otherwise, levels are counted from the same method's conduction edge in the perfect cell, with its atoms at rest, so a positive one is in the band. The valence edge is that cell's highest filled level, and a level under it means that the holes would rather be in the band. Two charges' forms may lie at different places, and what is calculated from both then includes the energy of that move. The edges are from a 2×2×2 mesh through Γ. Electrons that spread over more than a quarter of the atoms are the band's, and give no value. Atoms' charges and spins, lengths and harmonic wavenumbers are r²SCAN's, the last with all but the defect's own atoms held. A free energy adds the ideal gases, those atoms' modes and an O₂'s spin states, less the chosen O's three modes for each O of the film that those atoms include or replace, and no other change in the film's vibrations or edges. To see whether the glass itself had relaxed, each of r²SCAN's forms was undone and relaxed, which can miss a gain. A form one hop away wasn't, and may include one. It's the end of a hop that was recorded, and others may end lower. In, Ga and Zn count as bonded to O, F or N within 2.65, 2.35 and 2.5 Å, and to Cl within 0.35 more. Two anions are bonded within 2.1 Å, or 2.3 with Cl. A metal's count of O leaves out an added O₂. Its bond to O is broken or made if it passes that length by 0.15 Å on both sides. Coordinates are in Å from the middle of the defect's anions, or from the O that has most of a lone hole, as are a form's distances to the chosen site and to other forms. The film's change leaves out any atom that is added or taken out, with its bonds.", "film's_making": "The film is modelled by 7 cubic, periodic and stoichiometric cells of 161 atoms, with no surface and no hydrogen of their own. A learned potential cooled each from a melt, at 10 K/ps from 1,900 to 700 K, at no pressure. 1 more of this film's cells was dropped for beginning to crystallise. r²SCAN relaxed the cells to zero pressure, though a cube keeps a shear stress of about 1 GPa, and aged them: it put a vacancy (neutral, and +2) or a proton at each O, or a hydride beside each metal atom, relaxed, undid that and relaxed again, and kept any form that was over 0.04 eV lower with no O–O or metal–metal bond. A wider search can still find lower ones. A sputtered or ALD film isn't made so, and its structure may differ.", "known_errors": "At 30 sites of ten such defects in three compositions, r²SCAN's search was repeated with up to twice the starts and other random shakes. Of their 55 forms, 51 kept their energy within 0.05 eV. The other four differed by 0.3 to 0.5 eV (20 to 35% of r²SCAN's mean gap), two each way, so a search can miss a lower form. The two that fell were among the five traps beside F or Cl, so the level (+1/−1) may well be too high, there by 0.15 eV. In cells four times as large, relaxed again in r²SCAN at the lower cutoff and with no new search, 55 formation energies moved by 0.13 eV, and 39 levels by 0.12 (root mean squares; both about 9% of that gap). Those of charged added O, of two holes and of two trapped electrons moved by up to 0.5. At the same structures, 16 r²SCAN levels differed in VASP by 0.04 eV, and 47 formation energies by 0.08 (root mean squares; 3 and 6% of that gap). At 15 sites this defect's formation energy at +1 was higher there, by 0.13 eV (9%) on average, for a reason that we haven't traced. From each method's conduction edge, 27 two-electron levels of added O, and of N, F or Cl in an O's place, lay on average 0.60 eV higher in r²SCAN than in the RPA with G₀W₀'s edge, and 0.42 higher in HSE06 (20 and 14% of G₀W₀'s gap). DD-PBE0's and HISS's differed from the RPA's by 2 and 4% of it (root mean squares).", "lab_check": "No energy or level of this defect in an amorphous film was compared with a measurement, so those and their trends with composition are unchecked. In crystals, the enthalpies of making ZnCl₂, GaCl₃ and InCl₃ from their metals' oxides and Cl₂, with O₂ given off, were compared with measured ones, at 298 K and with r²SCAN's harmonic modes. HSE06's were 0.06 eV off for each Cl (a root mean square; 25% of these small enthalpies), within our bar of 0.2 eV, r²SCAN's 28%, DD-PBE0's 24% and HISS's 9%. HSE06's changes between metals were off by 12% of the measured changes, within our bar of 50%. None has dispersion, which would lower these open crystals, so errors may cancel there. HSE06's gap of amorphous InGaZnO₄ is 21% under measured ones, and DD-PBE0's and HISS's are 8 to 9% over.", "cell": {"atoms": "In28 Ga14 Zn28 O91", "side_Å": 12.74, "film's_density_g/cm³": 6.03}, "site": "cell 1, site 81 (InGaZn2), an O that was chosen at random, apart from its cell's others", "that_O_in_the_perfect_film": {"its_metals_(and_how_many_O_each_has)": "Ga at 1.94 Å (5 O), Zn at 1.98 Å (4 O), Zn at 1.99 Å (4 O), In at 2.22 Å (5 O)", "Bader_charge_e": -1.32, "electron's_potential_energy_over_the_mean_at_O_eV": -0.21, "atoms_within_3.5_Å_of_it_xyz": "O 0.00 0.00 0.00; Ga -1.85 0.31 0.46; Zn 0.90 1.46 -1.00; Zn 0.48 -1.44 -1.30; In 0.76 -0.48 2.03; O -1.31 -0.11 2.38; O -2.33 1.02 -1.23; O 1.38 1.62 1.97; O 1.29 -2.71 -0.04; O -1.18 -2.02 -2.04; O 2.73 -0.61 1.40; O -2.07 2.07 1.20; O 1.81 -0.61 -2.52; O -2.90 -1.25 0.50; O -0.24 1.93 -2.62; O 2.75 1.72 -0.57; Zn -1.53 0.34 -2.91; O 0.12 3.28 -0.45"}, "cell's_gap_eV": {"r²SCAN": 1.28, "HSE06": 2.4, "DD-PBE0": 3.24, "HISS": 3.3, "HSE06, relaxed": 2.45}, "calculated_static_permittivity_in_the_correction": 13.2, "charges": [{"charge": "+1", "starting_structures": "26", "it_is": "a chloride ion", "its_anions": [{"atom": "Cl", "its_metals_(and_how_many_O_each_has)": "Zn at 2.29 Å (3 O), Ga at 2.36 Å (4 O), Zn at 2.37 Å (3 O), In at 2.84 Å (5 O)", "Bader_charge_e": -0.65}], "from_the_chosen_site_Å": 0.15, "film's_change": {"furthest_move": "In by 0.73 Å", "move_over_0.5_Å": "1 In and 1 Ga", "bonds_broken": "1 In–O, 1 Ga–O and 1 Zn–O", "bonds_made": "1 In–O, 1 Ga–O and 1 Zn–O"}, "atoms_within_3.5_Å_xyz": "Cl 0.00 0.00 0.00; Zn 0.86 1.73 -1.24; Ga -2.25 0.40 0.61; Zn 0.47 -1.68 -1.61; In 0.76 -0.26 2.73; O -1.42 -0.01 2.46; O 1.18 -2.69 -0.13; O -2.48 1.07 -1.18; O 2.51 -0.48 1.51; O 1.19 1.74 2.10; O 1.71 -0.56 -2.59; O -1.34 -2.00 -2.05; O 2.64 1.79 -0.59; Zn -1.69 0.36 -2.86; O -0.04 3.33 -0.42; O -2.26 2.15 1.25; O -0.42 2.04 -2.69; O -3.14 -1.21 0.56; Ga 2.76 -2.02 0.47", "its_own_atoms'_wavenumbers_cm⁻¹": [282, 248, 231], "formation_energy_eV": {"r²SCAN": 1.73, "HSE06": 2.05, "DD-PBE0": 2.4, "HISS": 2.54, "HSE06, relaxed": 2.09}, "of_which_the_images'_correction_in_r²SCAN_eV": 0.09, "to_add_for_a_free_energy_eV": {"against": "1 bar of Cl₂ and 0.2 bar of O₂", "100 °C": -0.03}}, {"charge": "−1", "starting_structures": "41, of which 30 shared their charge with a band, or had no bond to hold it", "it_is": "a chloride ion, with two electrons trapped near it", "its_anions": [{"atom": "Cl", "its_metals_(and_how_many_O_each_has)": "Zn at 2.35 Å (3 O), Ga at 2.45 Å (4 O), Zn at 2.53 Å (2 O), In at 2.82 Å (5 O)", "Bader_charge_e": -0.67}], "trapped_electrons": {"of_the_highest_filled_level": "Zn with 2 O has 25% (and gains 0.66 e), In with 5 O has 11% (and gains 0.32 e)", "closest_of_those_metals": "Zn–In at 2.65 Å, against 3.42 in the perfect film"}, "from_the_chosen_site_Å": 0.35, "film's_change": {"furthest_move": "O by 1.19 Å", "move_over_0.5_Å": "1 O, 2 Zn, 2 In and 1 Ga", "bonds_broken": "2 In–O, 1 Ga–O and 3 Zn–O", "bonds_made": "2 In–O, 1 Ga–O and 2 Zn–O"}, "atoms_within_3.5_Å_xyz": "Cl 0.00 0.00 0.00; Zn 0.84 1.84 -1.19; Ga -2.27 0.65 0.64; Zn 0.44 -1.78 -1.75; In 0.65 0.05 2.75; O -1.52 0.33 2.47; O 2.48 -0.22 1.67; O -2.49 1.26 -1.14; O 1.59 -0.31 -2.57; O -1.51 -1.59 -2.13; O 1.13 2.01 2.11; Zn -1.69 0.45 -2.80; O 1.19 -2.90 1.05; Ga 2.64 -1.86 0.76; O 2.62 1.99 -0.54; O -3.19 -0.96 0.62; O -0.43 2.15 -2.67", "its_own_atoms'_wavenumbers_cm⁻¹": [238, 219, 202], "trapped_electrons'_Kohn–Sham_level_from_the_conduction_edge_eV": {"r²SCAN": 0.18, "HSE06": -0.2, "DD-PBE0": -0.9, "HISS": -0.52, "HSE06, relaxed": -0.39}, "formation_energy_eV": {"r²SCAN": 3.73, "HSE06": 3.75, "DD-PBE0": 3.44, "HISS": 3.83, "HSE06, relaxed": 3.69}, "of_which_the_images'_correction_in_r²SCAN_eV": 0.07, "to_add_for_a_free_energy_eV": {"against": "1 bar of Cl₂ and 0.2 bar of O₂"}}], "between_the_charges'_forms_in_r²SCAN_Å": {"+1 and −1": 0.3}, "levels_from_the_conduction_edge_eV": {"(+1/−1)": {"r²SCAN": 1.0, "HSE06": 0.85, "DD-PBE0": 0.52, "HISS": 0.64, "HSE06, relaxed": 0.8}}, "stablest_of_these_charges_at_the_conduction_edge,_before_any_hop": {"r²SCAN": "+1", "HSE06": "+1", "DD-PBE0": "+1", "HISS": "+1", "HSE06, relaxed": "+1"}, "those_methods_agree_on_it": true, "formation_energy_of_this_site's_bare_vacancy,_before_any_settling_elsewhere,_by_charge_eV": {"+2": {"r²SCAN": 4.04, "HSE06": 4.35, "DD-PBE0": 5.12, "HISS": 5.54}, "0": {"r²SCAN": 4.33, "HSE06": 4.21, "DD-PBE0": 4.27, "HISS": 4.82, "HSE06, relaxed": 4.19}}, "energy_of_filling_it_from_½Cl₂,_with_electrons_at_the_conduction_edge_eV": {"from charge 0 to +1": {"r²SCAN": -2.6, "HSE06": -2.16, "DD-PBE0": -1.86, "HISS": -2.28, "HSE06, relaxed": -2.1}, "from charge +2 to +1": {"r²SCAN": -2.31, "HSE06": -2.3, "DD-PBE0": -2.71, "HISS": -3.0}}, "if_it_parts_into_that_vacancy_and_a_distant_ion": {"added_ions_compared_in_this_cell": 1, "formation_energy_of_the_lowest_at_−1_eV": {"r²SCAN": -0.54, "HSE06": -0.4, "DD-PBE0": -0.8, "HISS": -0.9, "HSE06, relaxed": -0.44}, "its_sum_with_the_neutral_vacancy's_eV": {"r²SCAN": 3.79, "HSE06": 3.81, "DD-PBE0": 3.47, "HISS": 3.92, "HSE06, relaxed": 3.76}, "that_sum_over_the_searched_form_at_−1_eV": {"r²SCAN": 0.06, "HSE06": 0.05, "DD-PBE0": 0.03, "HISS": 0.09, "HSE06, relaxed": 0.06}, "level_(+1/−1)_with_that_sum,_from_the_conduction_edge_eV": {"r²SCAN": 1.03, "HSE06": 0.88, "DD-PBE0": 0.53, "HISS": 0.69, "HSE06, relaxed": 0.83}}, "notes": ["At charge −1, in r²SCAN and HSE06, the highest filled level lies over the conduction edge or within 0.3 eV of it, so in a larger cell the band may take its electrons.", "At charge −1, the film doesn't go back once the defect is undone, but in r²SCAN stays 0.10 eV over where it began.", "In r²SCAN, HSE06, DD-PBE0, HISS and relaxed HSE06 it's a shallow donor here, unless the ion can leave its site behind, and this form at −1 is at most metastable."], "note_on_the_runs": "A run of rough relaxations has up to four, with the time of all and the steps of the longest.", "run_times": ["rough r²SCAN relaxations of a search, in our DFT code, 34 runs (161 atoms): 103 to 2,602 s each on 4 vCPUs (AMD EPYC, Intel Xeon).", "relaxations with a learned potential, and not DFT (161 atoms): 6 s on one shared H100.", "r²SCAN relaxation and single point, in our DFT code, 3 runs (161 atoms): 187 to 358 s each on 8 vCPUs (AMD EPYC, Intel Xeon).", "single points in HSE06, DD-PBE0, HISS, with the search for lower states, in our DFT code, 2 runs (161 atoms): 43 to 49 s each on one H100.", "HSE06 relaxation and single point, in our DFT code, 2 runs (161 atoms): 22 to 25 s each on one H100.", "r²SCAN force constants by finite differences, in our DFT code, 3 runs (161 atoms): 152 to 588 s each on 8 vCPUs (AMD EPYC, Intel Xeon).", "the molecule Cl₂ in each method, with its modes, in our DFT code (2 atoms): 120 s on 8 vCPUs (AMD EPYC).", "the molecule O₂ in each method, in our DFT code (2 atoms): 48 s on one H200.", "rough r²SCAN relaxations of a search, in our DFT code (161 atoms): 8 s on one H200.", "r²SCAN relaxation and single point, in our DFT code (161 atoms): 17 s on one H200.", "single points in HSE06, DD-PBE0, HISS, with the search for lower states, in our DFT code (161 atoms): 44 s on one H200.", "HSE06 relaxation and single point, in our DFT code (161 atoms): 26 s on one H200.", "single points in r²SCAN, HSE06, DD-PBE0, HISS, with the search for lower states, in our DFT code (161 atoms): 134 s on one H200.", "single points in HSE06, with the search for lower states, in our DFT code (161 atoms): 34 s on one H200."]}